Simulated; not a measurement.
{"material": "amorphous Al₀.₅Ti₀.₅O₁.₀₇N₀.₄₆ on Ge₇Sn", "family": "amorphous insulators on silicon, germanium and other cubic channels", "design": {"channel": "Ge7Sn", "host": "Al", "guest": "Ti", "share": 0.5, "nitrogen": 0.3}, "what": "one cell of amorphous Al₀.₅Ti₀.₅O₁.₀₇N₀.₄₆", "formula": "Al23Ti23N21O49", "method": "Quenched from the melt with the learned potential PET-MAD, which also gave the vibrations, and relaxed with its cell in r²SCAN (our DFT code). The gap with vibrations is from one snapshot, so its difference from the gap at rest is noisy. A gap is at Γ. It passes over one filled level for every 20 anions, and up to as many empty ones that are spread over fewer than ten atoms. The optical permittivity is from r²SCAN in VASP.", "check_against_measurements": {"summary": "This method failed its check, against internal photoemission from one group on 12 channels and photoemission from seven groups on silicon. Between channels, a change in the insulator's conduction edge over the channel's valence edge was 0.68 eV off (root mean square), where 0.5 was allowed and predicting no change gives 0.70. A change of insulator was 0.69 eV off for electrons, against 0.64, and 0.87 for holes, against 0.92. Without silica, both were about twice as far off as predicting no change. Against internal photoemission, the conduction edges of insulators other than silica lay 0.5 eV too low on silicon, on average, and 0.5 eV too high on germanium. Barriers for holes were 0.7 eV too high on average, and Al₂O₃'s and HfO₂'s on silicon 0.9 to 2.3 eV too high. Nine of the alloy channels weren't compared, SiGe among them. The channel's gap, which the barrier for electrons subtracts, is unchecked, as are the density, the permittivity and the bonds.", "properties": {}}, "caveats": ["By our own rule, a cell is partly crystallised if its cations' strongest Bragg peak is over half a perfect crystal's. Glassy ones have 0.15 to 0.4 of it, and some lie between.", "The hybrid's gaps of these glasses can miss those of real films by about 2 eV either way. Silica's is 9.9 eV against a measured 8.9 (Afanas'ev and Stesmans, 2000)."], "quench_ps": 14.4, "partly_crystallised": false, "density_g_cm3": 3.431, "optical_permittivity_zz": 4.782, "gap_ev": {"r2scan": 2.865, "hse06": 3.853, "dielectric_dependent_pbe0": 4.259, "dielectric_dependent_pbe0_with_vibrations": 3.837}, "cations": {"Al": {"anions_around": 4.348, "median_bond_angstrom": 1.83}, "Ti": {"anions_around": 5.348, "median_bond_angstrom": 1.97}}, "largest_force_left_ev_angstrom": 0.036, "structure_from_learned_potential": {"lattice_angstrom": [[11.085, 0.0, 0.0], [0.0, 11.085, 0.0], [0.0, 0.0, 11.085]], "sites_fractional": [["O", 0.9125, 0.9545, 0.2485], ["Ti", 0.042, 0.1256, 0.4731], ["O", 0.7622, 0.0099, 0.7346], ["Al", 0.0415, 0.0498, 0.9123], ["Al", 0.359, 0.6214, 0.9182], ["O", 0.5122, 0.7618, 0.3689], ["Ti", 0.8357, 0.5266, 0.5413], ["Al", 0.9477, 0.886, 0.1083], ["Al", 0.1847, 0.8883, 0.571], ["O", 0.8026, 0.2491, 0.6966], ["O", 0.4043, 0.001, 0.4359], ["O", 0.9692, 0.6916, 0.3552], ["N", 0.2931, 0.2456, 0.7617], ["O", 0.9198, 0.401, 0.4751], ["Ti", 0.5941, 0.0727, 0.8244], ["N", 0.9651, 0.1989, 0.9062], ["O", 0.057, 0.8065, 0.6193], ["Ti", 0.0128, 0.0986, 0.2215], ["O", 0.1838, 0.0466, 0.5611], ["N", 0.1305, 0.0617, 0.3291], ["O", 0.3463, 0.4462, 0.3761], ["Ti", 0.4381, 0.3167, 0.6608], ["O", 0.8196, 0.399, 0.8931], ["Al", 0.304, 0.1435, 0.896], ["O", 0.4258, 0.2258, 0.5207], ["O", 0.5348, 0.9227, 0.6295], ["Al", 0.3447, 0.2362, 0.1565], ["Al", 0.3763, 0.5262, 0.5141], ["O", 0.9622, 0.9264, 0.8461], ["Ti", 0.2052, 0.5154, 0.2826], ["O", 0.0612, 0.4172, 0.6896], ["Al", 0.5751, 0.7531, 0.87], ["Ti", 0.8447, 0.3041, 0.2766], ["O", 0.3263, 0.5072, 0.8195], ["N", 0.2352, 0.6493, 0.0218], ["Al", 0.7004, 0.3325, 0.7914], ["O", 0.324, 0.2086, 0.313], ["O", 0.304, 0.8736, 0.672], ["N", 0.7459, 0.839, 0.4939], ["O", 0.8447, 0.4782, 0.2386], ["Ti", 0.44, 0.472, 0.1569], ["O", 0.6645, 0.0794, 0.4643], ["Ti", 0.8063, 0.999, 0.3953], ["O", 0.6941, 0.9078, 0.2801], ["Al", 0.4358, 0.7782, 0.6613], ["O", 0.5414, 0.1595, 0.6934], ["Al", 0.1777, 0.1273, 0.6985], ["Ti", 0.6701, 0.761, 0.3646], ["O", 0.7232, 0.591, 0.4292], ["O", 0.1097, 0.437, 0.9327], ["N", 0.5548, 0.8087, 0.0697], ["N", 0.6735, 0.2036, 0.9111], ["Ti", 0.2216, 0.4056, 0.7564], ["Al", 0.3018, 0.3007, 0.4423], ["O", 0.7643, 0.6987, 0.1943], ["N", 0.4116, 0.7561, 0.839], ["N", 0.5893, 0.7004, 0.6926], ["O", 0.0626, 0.5174, 0.1558], ["N", 0.9162, 0.0176, 0.522], ["Al", 0.8291, 0.257, 0.9775], ["Ti", 0.8093, 0.5802, 0.8372], ["O", 0.1946, 0.7938, 0.4436], ["O", 0.1398, 0.2856, 0.4622], ["N", 0.4424, 0.0497, 0.9104], ["N", 0.2931, 0.4102, 0.6017], ["O", 0.9573, 0.6157, 0.5829], ["Ti", 0.6205, 0.6543, 0.0924], ["O", 0.1351, 0.5447, 0.4451], ["O", 0.2895, 0.8798, 0.024], ["Al", 0.5959, 0.5343, 0.6781], ["Ti", 0.9249, 0.633, 0.2189], ["Al", 0.0646, 0.6957, 0.4882], ["N", 0.6853, 0.635, 0.9337], ["O", 0.1445, 0.7729, 0.8395], ["O", 0.8098, 0.9023, 0.0266], ["O", 0.4918, 0.2984, 0.1184], ["O", 0.3114, 0.8717, 0.2559], ["N", 0.0331, 0.7436, 0.1123], ["Al", 0.073, 0.4174, 0.5256], ["Ti", 0.6904, 0.8369, 0.6474], ["Al", 0.3478, 0.7586, 0.3772], ["Ti", 0.4426, 0.9573, 0.0532], ["O", 0.5564, 0.3965, 0.7684], ["N", 0.2683, 0.3964, 0.1657], ["O", 0.6395, 0.8984, 0.8592], ["Ti", 0.9581, 0.2948, 0.7639], ["O", 0.0404, 0.0104, 0.0674], ["N", 0.2928, 0.6466, 0.2548], ["N", 0.1893, 0.0366, 0.8381], ["O", 0.5141, 0.4659, 0.5624], ["O", 0.2451, 0.2218, 0.0234], ["O", 0.0125, 0.2679, 0.1592], ["N", 0.0206, 0.1767, 0.665], ["Al", 0.8633, 0.1017, 0.6539], ["Al", 0.9964, 0.7801, 0.7674], ["Al", 0.6964, 0.4866, 0.312], ["Ti", 0.3018, 0.0333, 0.3112], ["N", 0.5726, 0.5371, 0.2234], ["O", 0.8239, 0.7725, 0.7589], ["O", 0.7048, 0.3325, 0.3478], ["O", 0.4669, 0.5616, 0.0224], ["N", 0.7576, 0.4988, 0.6927], ["N", 0.9069, 0.1622, 0.3465], ["O", 0.9666, 0.6377, 0.8664], ["Al", 0.6796, 0.9118, 0.1232], ["Al", 0.6164, 0.2035, 0.073], ["O", 0.7664, 0.2501, 0.1251], ["O", 0.3761, 0.6827, 0.5353], ["Al", 0.8039, 0.9048, 0.8603], ["Ti", 0.0822, 0.6063, 0.9968], ["Ti", 0.1319, 0.3498, 0.0726], ["Ti", 0.2684, 0.8697, 0.8449], ["Ti", 0.2185, 0.7696, 0.1396], ["Ti", 0.5212, 0.0678, 0.5339], ["O", 0.6006, 0.0482, 0.1021], ["O", 0.3709, 0.0723, 0.1547]]}, "structure_after_r2scan": {"lattice_angstrom": [[11.084, 0.036, 0.133], [0.036, 10.949, -0.173], [0.133, -0.173, 11.17]], "sites_fractional": [["O", 0.9161, 0.9515, 0.2487], ["Ti", 0.0457, 0.1219, 0.474], ["O", 0.7626, 0.0046, 0.7326], ["Al", 0.0396, 0.0523, 0.914], ["Al", 0.3637, 0.621, 0.918], ["O", 0.5147, 0.7639, 0.3657], ["Ti", 0.8315, 0.5248, 0.5342], ["Al", 0.9458, 0.8856, 0.105], ["Al", 0.1892, 0.8834, 0.5734], ["O", 0.8035, 0.246, 0.6985], ["O", 0.4061, 0.9966, 0.4365], ["O", 0.9725, 0.6908, 0.3551], ["N", 0.2901, 0.2459, 0.7611], ["O", 0.9204, 0.3966, 0.4702], ["Ti", 0.5907, 0.0742, 0.8236], ["N", 0.9647, 0.2038, 0.9106], ["O", 0.0603, 0.8033, 0.6229], ["Ti", 0.0159, 0.0973, 0.2231], ["O", 0.1855, 0.0424, 0.5605], ["N", 0.1327, 0.0589, 0.329], ["O", 0.3452, 0.4461, 0.3783], ["Ti", 0.4377, 0.3187, 0.6626], ["O", 0.8179, 0.4007, 0.8889], ["Al", 0.3016, 0.1466, 0.8951], ["O", 0.4252, 0.2238, 0.5228], ["O", 0.5362, 0.9235, 0.6312], ["Al", 0.3427, 0.2366, 0.1596], ["Al", 0.3776, 0.5258, 0.5162], ["O", 0.9602, 0.9269, 0.8471], ["Ti", 0.205, 0.5153, 0.2867], ["O", 0.0583, 0.417, 0.6917], ["Al", 0.5766, 0.753, 0.8635], ["Ti", 0.846, 0.3042, 0.2785], ["O", 0.3313, 0.5048, 0.8184], ["N", 0.2368, 0.6469, 0.0212], ["Al", 0.6991, 0.3325, 0.7925], ["O", 0.3264, 0.2081, 0.316], ["O", 0.3048, 0.8715, 0.675], ["N", 0.7457, 0.8371, 0.4922], ["O", 0.8459, 0.4777, 0.2378], ["Ti", 0.4339, 0.483, 0.159], ["O", 0.6632, 0.0841, 0.4641], ["Ti", 0.8079, 0.0082, 0.3896], ["O", 0.6952, 0.9134, 0.2799], ["Al", 0.4397, 0.7791, 0.6606], ["O", 0.5403, 0.1607, 0.6948], ["Al", 0.1772, 0.1251, 0.6991], ["Ti", 0.6723, 0.7635, 0.3601], ["O", 0.7206, 0.5924, 0.4264], ["O", 0.1136, 0.4354, 0.9327], ["N", 0.5535, 0.8099, 0.0748], ["N", 0.6701, 0.2061, 0.9116], ["Ti", 0.2196, 0.4077, 0.7574], ["Al", 0.3018, 0.3011, 0.4469], ["O", 0.7648, 0.6962, 0.193], ["N", 0.4125, 0.7575, 0.84], ["N", 0.5919, 0.7013, 0.6917], ["O", 0.0642, 0.5176, 0.155], ["N", 0.9159, 0.018, 0.517], ["Al", 0.8243, 0.2625, 0.977], ["Ti", 0.8089, 0.588, 0.826], ["O", 0.197, 0.7895, 0.4432], ["O", 0.1395, 0.2826, 0.4677], ["N", 0.4402, 0.0519, 0.9098], ["N", 0.2921, 0.4114, 0.6023], ["O", 0.9531, 0.613, 0.5802], ["Ti", 0.62, 0.6553, 0.0888], ["O", 0.1345, 0.5429, 0.4497], ["O", 0.2879, 0.8803, 0.0248], ["Al", 0.5966, 0.5329, 0.6762], ["Ti", 0.927, 0.6321, 0.2187], ["Al", 0.0632, 0.6945, 0.4888], ["N", 0.6847, 0.6369, 0.9279], ["O", 0.1446, 0.768, 0.8424], ["O", 0.8077, 0.9016, 0.0275], ["O", 0.4871, 0.3012, 0.1194], ["O", 0.3136, 0.8679, 0.2549], ["N", 0.0344, 0.7428, 0.1104], ["Al", 0.0687, 0.4179, 0.5288], ["Ti", 0.6935, 0.8396, 0.6441], ["Al", 0.3512, 0.757, 0.3742], ["Ti", 0.4412, 0.9578, 0.0499], ["O", 0.5567, 0.3982, 0.7674], ["N", 0.2643, 0.395, 0.1707], ["O", 0.638, 0.9016, 0.8649], ["Ti", 0.9565, 0.295, 0.7676], ["O", 0.0384, 0.0108, 0.0661], ["N", 0.3019, 0.6398, 0.2496], ["N", 0.1884, 0.0365, 0.8379], ["O", 0.5132, 0.4629, 0.5638], ["O", 0.2442, 0.2216, 0.0269], ["O", 0.0153, 0.2675, 0.1684], ["N", 0.0195, 0.1712, 0.6689], ["Al", 0.8647, 0.0979, 0.6545], ["Al", 0.9987, 0.7777, 0.7703], ["Al", 0.6945, 0.4884, 0.3072], ["Ti", 0.3051, 0.0329, 0.3142], ["N", 0.5734, 0.5375, 0.2179], ["O", 0.8251, 0.7687, 0.7592], ["O", 0.7043, 0.3359, 0.3489], ["O", 0.4682, 0.5662, 0.0236], ["N", 0.7579, 0.4963, 0.6868], ["N", 0.9045, 0.16, 0.3462], ["O", 0.9676, 0.6356, 0.8643], ["Al", 0.6767, 0.9164, 0.1253], ["Al", 0.614, 0.2078, 0.0747], ["O", 0.7643, 0.2533, 0.1249], ["O", 0.3814, 0.6843, 0.5329], ["Al", 0.8016, 0.9048, 0.8621], ["Ti", 0.0829, 0.6082, 0.9911], ["Ti", 0.1289, 0.3524, 0.076], ["Ti", 0.2675, 0.8686, 0.8465], ["Ti", 0.2202, 0.7681, 0.1388], ["Ti", 0.5206, 0.0677, 0.5347], ["O", 0.5971, 0.0518, 0.1017], ["O", 0.3663, 0.0701, 0.155]]}, "run_times": ["r²SCAN and HSE06 on the channel's crystal in our DFT code (8 atoms): 55 s on 16 vCPUs (Intel Xeon).", "melt, quench and vibrations of the glass with PET-MAD, 6 runs (116 atoms): 3,328 to 3,561 s each on 4 vCPUs (AMD EPYC).", "r²SCAN relaxation of the glass in our DFT code, 6 runs (116 atoms): 139 to 421 s each on 16 vCPUs (AMD EPYC, Intel Xeon).", "levels of the glass in our DFT code, once with HSE06 and twice with dielectric-dependent PBE0, 6 runs (116 atoms): 267 to 682 s each on 16 vCPUs (AMD EPYC, Intel Xeon).", "melt and quench of the insulator on the channel with PET-MAD, 10 runs (253 atoms): 645 to 1,975 s each on 16 vCPUs (AMD EPYC, Intel Xeon).", "r²SCAN relaxation of the stack in our DFT code, 10 runs (253 atoms): 251 to 527 s each on 16 vCPUs (AMD EPYC, Intel Xeon)."]}